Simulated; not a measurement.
{"formula": "LaTaRh2Sb2", "space_group": "Pmn2_1", "property": "effective masses", "method": {"name": "r²SCAN without spin–orbit coupling or phonons, as the bare bands' conductivity masses, averaged over each edge's carriers at 300 K", "program": "The DFT code and BoltzTraP2 26.3.1", "known_error": "We have no test on the edges of a gap that may lie between d levels, whose masses depend strongly on the functional."}, "notes": ["A carrier's mass is the harmonic mean over directions.", "The distance to the next band is the least at one k-point, among the states within 0.1 eV of the edge.", "Coordinates of k are in the reciprocal axes of the conventional cell."], "caution": "The crystal's structure or ground state is in some doubt; see the notes after the results.", "structure": {"cell": {"a": 4.483, "b": 9.324, "c": 6.5}, "sites": [["La", "2a", 0, 0.1174, 0], ["Ta", "2a", 0, 0.6126, 0.0055], ["Rh", "2a", 0, 0.3976, 0.2682], ["Rh", "2a", 0, 0.8266, 0.2218], ["Sb", "2a", 0, 0.1513, 0.4961], ["Sb", "2a", 0, 0.6183, 0.5191]], "relaxed_in": "r²SCAN", "starting_structure": "a calculated one from the Open Quantum Materials Database"}, "values": {"electron_mass_mₑ": 0.52, "electron_masses_by_direction_mₑ": {"along b": 0.37, "along a": 0.44, "along c": 1.2}, "electron_density_of_states_mass_mₑ": 0.86, "effective_density_of_conduction_states_at_300_K_per_cm3": 2e+19, "conduction_bottom_at": "near k = (0, 0, 0.43)", "distance_to_the_next_conduction_band_eV": 0.0, "hole_mass_mₑ": 1.5, "hole_masses_by_direction_mₑ": {"along c": 0.69, "along a": 1.8, "along b": 24}, "hole_density_of_states_mass_mₑ": 2.5, "effective_density_of_valence_states_at_300_K_per_cm3": 1e+20, "valence_top_at": "zone-boundary point k = (0, 0.5, 0)", "distance_to_the_next_valence_band_eV": 0.13}, "ground_state": {"method": "r²SCAN", "program": "dft", "energy_above_hull_meV_per_atom": 54, "magnetic_order": "none"}, "notes_on_the_results": {"notes": ["The remaining notes are on the crystal's structure and ground state.", "Without spin–orbit coupling, a narrow gap in r²SCAN of a compound of Sb, Te, Hg or Tl can be too wide as well as too narrow."]}, "run_times": {"this_property": ["r²SCAN single point with band energies, 2 runs (12 atoms, 96 k-points): 23 s (bands at 1 k-point) and 32 s (bands at 48 k-points) on 4 vCPUs.", "r²SCAN single point with band energies, 5 runs (12 atoms, 96 k-points): from 16 s (bands at 67 k-points) to 40 s (bands at 320 k-points) on 16 vCPUs (AMD EPYC), summing to 2.4 min.", "BoltzTraP2, band interpolation and Boltzmann transport (12 atoms, 8 bands, 537 irreducible k-points): 16 s on 4 vCPUs (Intel Xeon).", "Together these used 43 vCPU-minutes."]}}